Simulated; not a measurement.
{"formula": "Cu[B(OH)4]Cl", "space_group": "P4/n", "property": "lattice thermal conductivity", "of": {"temperature_K": 300}, "method": {"name": "the phonons' Boltzmann equation with three-phonon, four-phonon and isotope scattering but none by spins, and wave-like tunnelling between branches, on forces from r²SCAN", "program": "The DFT code, phono3py 4.13 and FourPhonon 1.3, with our own scripts for the force constants", "known_error": "In our tests near 300 K, some in PBEsol, crystals that were too anharmonic for this method or had imaginary modes came out at 0.3 to 4 times the measured value."}, "notes": ["Wavevectors q are in the reciprocal axes of the conventional cell.", "The remaining notes are on the crystal's structure and ground state.", "r²SCAN can choose the wrong magnetic order, or give one to a crystal that really has none."], "caution": "Some of these results are doubtful; see the notes after them.", "structure": {"origin_choice": 2, "cell": {"a": 6.131, "c": 5.672}, "sites": [["Cu", "2c", 0.25, 0.25, 0.1275], ["H", "8g", 0.0651, 0.5941, 0.245], ["B", "2a", 0.25, 0.75, 0], ["O", "8g", 0.0632, 0.8056, 0.8496], ["Cl", "2c", 0.25, 0.25, 0.6426]], "relaxed_in": "r²SCAN", "starting_structure": "a measured one from the Crystallography Open Database"}, "values": {"conductivity_W_per_m_K": null}, "ground_state": {"method": "r²SCAN", "program": "dft", "energy_above_hull_meV_per_atom": 3, "magnetic_order": "antiferromagnetic"}, "notes_on_the_results": {"notes": ["The conductivity isn't settled, since the calculation gives its phonons a mean width of 13.5% of their frequencies, which is too wide for the method, whose limit is 8%. That width may be the method's error, since the crystal has stiff bonds, with phonons up to 3573 cm⁻¹, and where such bonds swing, as in a molecular ion, this method can overstate four-phonon scattering. Without four-phonon scattering, whose calculated rates are unsure once they are so high, the mean width would be 1.8%. The fitted force constants give no imaginary phonon.", "The solution itself came to 4.05 W/(m K), as a mean over directions. That and the figures below may be far off, and count as no values. In our tests, crystals that were too anharmonic mostly came out at 0.4 to 0.9 times their measured conductivities, but CuI at 4 times. The force constants were fitted to the forces in 32 randomly displaced supercells, with Born charges found by perturbation theory with PBEsol+U, on the crystal as relaxed in that, with a U of 7 eV on Cu.", "By direction, the solution came to 5.51 W/(m K) in the plane of a and b, and 1.11 along c.", "The forces are those of the antiferromagnetic state that was calculated, at 0 K. Its spins then have less symmetry than the crystal, so the fit averages the force constants over their domains, and misses the harmonic forces by 0.2%. Heat that the spins carry is left out, and so is their scattering of phonons. That scattering would lower the lattice's part, above all where the spins are disordered. In our test at 300 K, MnF₂, MnO and MnTe, and NiO and Fe₂O₃ with a U, came out at 0.7 to 1.4 times their measured conductivities, but Cr₂O₃ at 3.4 times.", "The heat capacity is 2.27 MJ/(m³ K). In displacements as large as classical thermal motion's, the cubic forces are 16% of the harmonic ones. The strongest bonds set that figure, which says little of a loosely held atom. Over all the modes, most of which carry little heat, the phonons' widths are on average 13.5% of their frequencies, and would be 1.8% without four-phonon scattering. Four-phonon collisions make 21% of the scattering of those that carry the heat.", "Half of the heat is carried by phonons below 68 cm⁻¹, and nine tenths below 208, in a spectrum that reaches 3573 and whose widest gap runs from 1307 to 3497. Half is carried by free paths of over 14 nm, in modes that hold 1.7% of the heat capacity. Half is carried by phonons that are faster than 2.9 km/s, and half by those that live longer than 4.1 ps. These medians follow whichever modes still carry the heat, so more scattering can raise them. Those figures are of the mean over directions. In the worst one, half of the heat is carried by modes that hold 0.30% of the heat capacity, and the carriers' velocities have a median component that way of 1.7 km/s, and their lifetimes a median of 6.9 ps. In the best, those are 1.1%, 2.6 km/s and 4.0 ps.", "By frequency, in steps of 50 cm⁻¹ from zero, the shares of the heat are 26, 41, 11, 10, 4, 1 and 3%, with 4% above 350. By branch, counted from the lowest at each wavevector, the first 6 carry 17, 36, 15, 2, 1 and 1%, and the other 60 together 29%.", "These are the 8 modes with the largest shares of the heat on this mesh of 343 wavevectors, each with its number of equivalent wavevectors, its frequency, speed and lifetime, and their joint share: branch 2 at q = (1/7, 0, 0), ×4, 29 cm⁻¹, 3.8 km/s, 44 ps, 7.0%; branch 2 at q = (1/7, 0, 1/7), ×8, 33 cm⁻¹, 3.4 km/s, 24 ps, 5.6%; branch 2 at q = (1/7, 1/7, 1/7), ×8, 55 cm⁻¹, 4.5 km/s, 9.7 ps, 3.6%; branch 3 at q = (1/7, 0, 1/7), ×8, 59 cm⁻¹, 5.9 km/s, 4.1 ps, 3.0%; branch 2 at q = (1/7, 1/7, 0), ×4, 53 cm⁻¹, 4.7 km/s, 11 ps, 2.4%; branch 1 at q = (1/7, 0, 0), ×4, 16 cm⁻¹, 2.4 km/s, 34 ps, 2.2%; branch 2 at q = (1/7, 1/7, 2/7), ×8, 59 cm⁻¹, 4.1 km/s, 7.9 ps, 2.1%; branch 3 at q = (1/7, 0, 0), ×4, 56 cm⁻¹, 6.5 km/s, 4.2 ps, 2.0%. The modes nearest Γ also stand for the longer waves that the mesh misses, so their shares, and those of the lowest frequencies, depend on the mesh. The four-phonon rates are sampled at random, so the lifetime and share of a mode that is scattered mostly that way can be far off.", "It would be 30% higher without four-phonon scattering, 1% higher with one isotope of each element, and 1% lower by relaxation times, which treat every collision as resisting the flow. Tunnelling between modes gives 13% of it, or 0.54 W/(m K), which is left out of the shares of the heat above. Our own correction for the longest sound waves, which phono3py's mesh samples poorly, gives 10% of the conductivity. In grains of 100 nm, whose walls scatter every phonon, it is 3.32 W/(m K), or 82% as much. That includes 0.54 W/(m K) of tunnelling, which was calculated again with the walls' scattering added to the modes' widths. Of the heat in those grains, tunnelling aside, half is carried below 78 cm⁻¹ and nine tenths below 245, and the lowest three branches carry 61%. With tunnelling, the conductivity within such a grain is 4.50 W/(m K) along a, 4.50 along b and 0.95 along c. Tunnelling isn't calculated again for the mean values without four-phonon scattering and with one isotope of each element, but is held at 0.54 W/(m K).", "By the fitted force constants, the lowest optical mode at Γ is 87 cm⁻¹, moving the atoms mostly along c, with 83% of its kinetic energy on Cu and 12% on Cl; and the lowest mode of the waves that double the cell, at Z, is 37 cm⁻¹, moving the atoms mostly perpendicular to c, with 40% of its kinetic energy on Cu, 38% on O and 14% on Cl. Under 40 cm⁻¹ the fit can be off by tens of cm⁻¹, and can hide a weak instability. A mode can be low because its atoms are heavy, so these shares needn't show which atom is held most loosely.", "At 300 K its phonons are strongly damped. Heat then also shifts their frequencies, which is left out, and can change the value by a third or more. The widths and the four-phonon share may be too high, and the conductivity too low, since the crystal has stiff bonds, with phonons up to 3573 cm⁻¹, and where such bonds swing, as in a molecular ion, this method can overstate four-phonon scattering. Hydrogen's zero-point motion is large, and its effect on the force constants is left out. In our test, r²SCAN gave LiH 1.5 times its measured conductivity, and NaH 3 times a pressed pellet's.", "A separate calculation of its harmonic spectrum, by frozen waves, found no imaginary mode at its own wavevectors.", "The remaining notes are on the crystal's structure and ground state.", "Without a U, the gap in r²SCAN of a compound with moments on an open d shell can be several times too narrow."]}, "run_times": {"this_property": ["Drawing of randomly displaced supercells: 4 s on 4 vCPUs (Intel Xeon).", "r²SCAN single point, 36 runs (spin-polarised): from 17 s (132 atoms, 4 k-points) to 2.1 min (220 atoms, 12 k-points) on 16 vCPUs, summing to 31 min.", "PBEsol+U single point, 2 runs (44 atoms, 3×3×3 k-mesh, spin-polarised): 7 to 8 s each on 16 vCPUs (AMD EPYC).", "PBEsol+U search for the lowest filling of the orbitals (44 atoms, 8 k-points, spin-polarised, light settings): 13 s on 4 vCPUs (AMD EPYC).", "PBEsol+U relaxation, 2 runs (44 atoms, spin-polarised): 22 s (3×3×3 k-mesh, 10 steps) and 23 s (108 k-points, 2 steps) on 16 vCPUs (AMD EPYC).", "PBEsol+U single point with band energies, 3 runs (44 atoms, 108 k-points, spin-polarised): from 22 s (bands at 25 k-points) to 36 s (bands at 74 k-points) on 16 vCPUs (AMD EPYC), summing to 91 s.", "PBEsol+U DFPT permittivity and Born charges with their ground state (44 atoms, 48 k-points, further k-points of its own for the field's response, spin-polarised): 84 s on 16 vCPUs (AMD EPYC).", "phono3py and FourPhonon, phonon Boltzmann transport with three-phonon scattering and randomly sampled four-phonon processes, after a fit of force constants to given forces (22 atoms, 343 three-phonon q-points): 4.9 min on 16 vCPUs (AMD EPYC).", "Together these used 11 vCPU-hours."]}}